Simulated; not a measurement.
{"formula": "NiFe(PO4)2", "space_group": "R3", "property": "altermagnetism and spin splitting", "method": {"name": "r²SCAN+U (U = 2.4 eV on Ni and 2.5 eV on Fe)", "program": "dft", "known_error": "Its classing of a given order agreed with a second analysis for all 137 antiferromagnets in our tests, so it is as sure as the calculated order and structure."}, "notes": ["The remaining notes are on the crystal's structure and ground state.", "In our tests on oxides, the gap in r²SCAN with a U missed measured ones by 0.5 eV on average, and was about as often too wide as too narrow.", "r²SCAN+U can choose the wrong magnetic order, or give one to a crystal that really has none."], "structure": {"cell": {"a": 8.505, "c": 20.377}, "sites": [["Ni", "3a", 0, 0, 0], ["Ni", "3a", 0, 0, 0.1393], ["Ni", "3a", 0, 0, 0.499], ["Fe", "3a", 0, 0, 0.3576], ["Fe", "3a", 0, 0, 0.6413], ["Fe", "3a", 0, 0, 0.8559], ["P", "9b", 0.0028, 0.702, 0.7476], ["P", "9b", 0.0365, 0.368, 0.9168], ["O", "9b", -0.007, 0.1702, 0.9248], ["O", "9b", 0.0021, 0.1966, 0.3104], ["O", "9b", 0.0404, 0.8459, 0.4278], ["O", "9b", 0.0425, 0.8258, 0.8089], ["O", "9b", 0.1378, 0.6682, 0.354], ["O", "9b", 0.1577, 0.4489, 0.8549], ["O", "9b", 0.1534, 0.6551, 0.7387], ["O", "9b", 0.1783, 0.473, 0.2373]], "relaxed_in": "r²SCAN+U (U = 2.4 eV on Ni and 2.5 eV on Fe)", "starting_structure": "a calculated one from the Alexandria database"}, "values": {"is_altermagnet": false, "largest_spin_moment_within_a_sphere_μB": 4.0}, "ground_state": {"method": "r²SCAN+U", "program": "dft", "energy_above_hull_meV_per_atom": 93, "magnetic_order": "antiferromagnetic"}, "notes_on_the_results": {"notes": ["In the calculated order, spins are opposed in all of the Ni1–Ni2 pairs at 2.84 Å and in none of the Fe1–Ni3 pairs at 2.88 Å. An element's sites are numbered as they come in the structure. The real crystal's pattern can be another.", "It isn't an altermagnet, since a translation takes one spin's atoms to the other's, which makes the two spins' bands the same at every k-point. None of the orders that were searched is one."]}}